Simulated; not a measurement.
{"formula": "Zn2SnO4", "space_group": "P4_122", "property": "core-level shift in X-ray photoemission", "of": {"line": "O 1s", "reference": "IrO₂, in space group 136"}, "method": {"name": "r²SCAN without spin–orbit coupling, with a core electron taken out of one atom in a supercell of 56 atoms, and the valence electrons relaxed (ΔSCF). Our own script subtracts the reference crystal's result", "program": "VASP 6.6.1, with our DFT code and pydefect 0.10.1 for a charged supercell's images", "known_error": "In our tests on 16 lines of oxides with a gap, 11 shifts were 0.4 to 1.5 eV above the measured ones, by 1.1 on average, and the others, which were Ti's and those of the narrow-gap Bi₂O₂Se, were up to 0.8 below them."}, "notes": ["The hole leaves the supercell charged. The screening part includes a correction of +0.58 eV for its periodic images, with the electrons' permittivity of 4.1 that our DFT code gives in r²SCAN.", "Counted from the valence band's top, as the known error's measurements of such crystals are too, a shift tells as much of that top as of the atom's charge. Counted from the Fermi level, as most spectra are, the line would lie higher by up to that top's real distance from the conduction band. The top is r²SCAN's, whose error differs between kinds of state, so a small shift between two crystals with unlike tops may be the functional's.", "The sites of O are numbered as the structure lists them, and a value without a site is the mean over its atoms.", "A positive shift is a higher binding energy than the reference's. The initial-state part is from the level's depth in the ground state, and the screening part is positive where the hole is screened less well than in the reference. Satellites, vibrations and surfaces are left out.", "The level's depth is from the crystal's own cell, and the screening part from two runs of the supercell with the same settings, with the hole and without. There the hole's atom is a species of its own, and the others may have softer PAW files.", "The reference was calculated at its measured structure.", "The remaining notes are on the crystal's structure and ground state.", "The gap of an oxide of Zn, Cd, In or tetravalent Sn in r²SCAN is often half the real one."], "values": {"binding_energy_from_the_valence_band_top_eV": 528.62, "binding_energy_shift_eV": -1.38, "initial_state_part_eV": -2.89, "screening_part_eV": 1.51, "binding_energy_from_the_valence_band_top_by_site_eV": {"O1": 528.49, "O2": 528.75}, "binding_energy_shift_by_site_eV": {"O1": -1.51, "O2": -1.25}, "initial_state_part_by_site_eV": {"O1": -3.04, "O2": -2.74}, "screening_part_by_site_eV": {"O1": 1.53, "O2": 1.49}, "counted_from": "the valence band's top", "reference_counted_from": "the Fermi level"}, "structure": {"cell": {"a": 6.133, "c": 8.615}, "sites": [["Zn", "4a", 0, 0.2249, 0], ["Zn", "4c", 0.2538, 0.2538, 0.375], ["Sn", "4b", 0.5, 0.234, 0], ["O", "8d", 0.0102, 0.2554, 0.7561], ["O", "8d", 0.2574, 0.4776, 0.9901]], "relaxed_in": "r²SCAN", "starting_structure": "a calculated one from the Alexandria database"}, "ground_state": {"method": "r²SCAN", "program": "our DFT code", "energy_above_hull_meV_per_atom": 8, "magnetic_order": "none"}, "run_times": {"this_property": ["Our DFT code, r²SCAN DFPT permittivity and Born charges with their ground state (28 atoms, 64 k-points, 64-point k-mesh for the density and further k-points of its own for the field's response): 70 s on 16 vCPUs (AMD EPYC).", "pydefect, image-charge correction: 3 s on 4 vCPUs (AMD EPYC).", "Its runs, timed or not, include those on its reference."]}}